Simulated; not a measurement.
{"formula": "Fe2Al9", "space_group": "P2_1/c", "property": "orbital make-up of the electronic states", "method": {"name": "r²SCAN, with Löwdin's projections of the states", "program": "our DFT code", "known_error": "In our tests on 61 crystals, our DFT code and VASP agreed within 0.05 eV on a centre and 1 point on a share nine times in ten, but another choice of orbitals often changes a share by 10 to 60% of itself, and typically moves a centre by 0.1 eV, or by 0.3 for an early metal's d and 0.7 for a metal's p."}, "notes": ["Our DFT code projects the states on free atoms' orbitals, made orthogonal by Löwdin's method, and our own script averages over energy, so counts and shares are approximate.", "A shell's centre is the mean energy of the middle 80% of its filled states, over all its element's atoms, and its marks are the means around their 10% and 90% points. Its count includes its share of the bonds, so a formally empty shell has one too.", "Energies are from the Fermi level, and states are counted down to −12 eV, or −17 for Al 3p. A shell may have gaps between its marks, so its centre is a mean and needn't be a level. Weight in a distant band can pull a mark far out, and the centre too.", "Densities of states are of both spins, and are converged to about 5%, except beside narrow peaks and in dips. Those at the Fermi level are averaged over about 0.1 eV, so beside a steep edge they take in its tail.", "The rest of the states lies in shells that aren't named, such as most elements' outer s, or in no orbital, as between the atoms. Most metals' empty p shells aren't projected on, so their neighbours' counts and shares take in part of that weight.", "The remaining notes are on the crystal's structure and ground state.", "r²SCAN puts the magnetic metals Cr, Fe and Co too low in energy beside many of their compounds, so one that has been made can seem unstable, most of all where that element is among its competing phases."], "caution": "The crystal's structure or ground state is in some doubt; see the notes after the results.", "values": {"filled_shells": {"Fe 3d": {"electrons_per_atom": 7.2, "centre_eV": -1.68, "lower_mark_eV": -3.4, "upper_mark_eV": -0.6}, "Al 3p": {"electrons_per_atom": 2.1, "centre_eV": -3.98, "lower_mark_eV": -8.3, "upper_mark_eV": -0.8}}, "states_at_the_fermi_level_per_eV_per_atom": 0.31, "mean_states_per_eV_per_atom_in_ranges_from_the_fermi_level": {"−1.5 to 0 eV": 0.67, "−0.3 to 0 eV": 0.41, "0 to 0.3 eV": 0.35, "0 to 1.5 eV": 0.32}, "shares_at_the_fermi_level_percent": {"Al 3p": 46, "Fe 3d": 39, "the rest": 15}, "states_at_the_fermi_level_per_eV_per_atom_of_its_element": {"Fe 3d": 0.66, "Al 3p": 0.17}}, "structure": {"cell": {"a": 6.089, "b": 6.326, "c": 8.601, "beta": 95.08}, "sites": [["Fe", "4e", 0.263, 0.1173, 0.834], ["Al", "2a", 0, 0, 0], ["Al", "4e", 0.0755, 0.6928, 0.2247], ["Al", "4e", 0.2212, 0.1196, 0.5454], ["Al", "4e", 0.3906, 0.6875, 0.4941], ["Al", "4e", 0.4178, 0.0471, 0.2703]], "relaxed_in": "r²SCAN", "starting_structure": "a calculated one from the Materials Project"}, "ground_state": {"method": "r²SCAN", "program": "our DFT code", "energy_above_hull_meV_per_atom": 35, "magnetic_order": "ferromagnetic", "kind_of_order_is_decided_in_this_method": false}, "notes_on_the_results": {"notes": ["Within 1.5 eV of the Fermi level the density of states, per eV and atom and averaged over about 0.1 eV, is highest (0.96) at −1.30 eV. It stays above half of that from −2.93 to −0.18 eV. Within 1.5 eV of the Fermi level it is lowest (0.26) at +0.45 eV.", "The remaining notes are on the crystal's structure and ground state.", "The magnetic order is undecided, since the lowest states are too close to rank with confidence. DFT often gives a metal weak moments that the real one lacks, so this one's may not be real."]}, "run_times": {"this_property": ["Our DFT code, r²SCAN single point with density of states (22 atoms, 144 k-points, 968-point k-mesh for the density of states, spin-polarised): 2.5 min on 16 vCPUs (Intel Xeon)."]}}